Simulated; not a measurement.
{"formula": "UTeS", "space_group": "Pnma", "property": "surface energy and work function", "of": {"face": "(0 0 1)", "termination": "Te, with U at 1.93 Å beneath it as cut"}, "method": {"name": "r²SCAN on a slab", "program": "dft", "known_error": "In our r²SCAN tests on four faces of Fe and Ni, work functions were 0.25 to 1.0 eV too low, and Fe's mean surface energy matched measurement; other magnets' are untested."}, "notes": ["The slab was started in the crystal's magnetic order, and no other was tried at the face.", "Its f electrons can settle in other orbitals than the crystal's, which isn't checked directly. In our tests that moved a metal's surface energy by about 0.1 J/m², and made an oxide's far too high.", "The surface stress is rough: in our test on one face of a metal, it went from 0.8 to 1.9 N/m with the mesh and the thickness.", "The moments are sizes, for each element's outermost atoms, however deep those lie. Each is within a sphere whose radius is about 0.4 of its atom's shortest bond, so a change in that bond at the face changes the value by that alone.", "The cut isn't flat, but goes round some atoms.", "The cut breaks 17.9 U–Te (3.27 to 3.30 Å) and 6.0 U–S (3.00 Å) bonds per nm², for the two new faces together.", "The slab is bare and stoichiometric. A learned potential (PET-OMat) chose its cut and starting positions, from which r²SCAN relaxed it. A reconstruction may have been missed, and no other thickness was tried.", "The values leave out spin–orbit coupling.", "The remaining notes are on the crystal's structure and ground state.", "A partly filled 5f shell has several states in r²SCAN, and a calculation can end in one that is up to 0.1 eV per atom above the lowest, with another gap and another ranking of the magnetic orders. In our tests, r²SCAN's volumes for metals with moments on uranium ran from 4% too small to 7% too large.", "DFT can miss strong correlation in the 5f bands of uranium, so the real states at the Fermi level may be quite different.", "r²SCAN can give a metal moments that are too large, or that the real one lacks, and can choose the wrong order."], "caution": "Some of these results are doubtful; see the notes after them.", "structure": {"cell": {"a": 7.762, "b": 4.313, "c": 8.959}, "sites": [["U", "4c", 0.209, 0.25, 0.1217], ["Te", "4c", 0.4727, 0.25, 0.8377], ["S", "4c", 0.3533, 0.25, 0.4323]], "relaxed_in": "r²SCAN", "starting_structure": "a calculated one from the Materials Project", "slab": {"atoms": 24, "thickness_A": 17.9, "surface_cell": {"a": 4.31, "b": 7.76, "gamma": 90.0}}}, "values": {"surface_energy_J_per_m2": 0.55, "work_function_eV": 5.85, "tensile_surface_stress_averaged_over_directions_N_per_m": -0.4, "outer_atoms_move_out_from_slab_middle_A": {"Te": -0.25}, "moment_within_spheres_of_topmost_atoms_μB": {"U": 1.8}, "their_moment_within_spheres_in_the_crystal_μB": {"U": 1.99}}, "ground_state": {"method": "r²SCAN", "program": "dft", "energy_above_hull_meV_per_atom": 0, "magnetic_order": "antiferromagnetic"}, "notes_on_the_results": {"notes": ["Those differ slightly, which adds to the error of any difference between the runs, and can by itself fail a check.", "Relaxing moves Te atoms by up to 1.8 Å, so the values are of a face that has rearranged, and may no longer end as it was cut.", "The final run leaves forces of up to 0.42 eV/Å, so the slab isn't fully relaxed.", "The final run lies 0.04 J/m² above the end of the relaxation, so it may be in another state of its spins or orbitals, in which the atoms weren't relaxed.", "The remaining notes are on the crystal's structure and ground state.", "The ground state's moments on uranium are the spins alone, without the orbital moments that spin–orbit coupling brings. The real moments on uranium, and their order, may be quite different, and in many such metals they vanish.", "The ground state's bands, in r²SCAN, touch or overlap only slightly, and that functional can close a real gap.", "Spin–orbit coupling takes the ground state's density of states at the Fermi level from 0.14 to 0.29 per eV per atom."]}, "run_times": {"this_property": ["The learned potential PET-OMat, first guess at the structure, which DFT may not use (12 atoms): 8 s on 4 vCPUs (Intel Xeon).", "The learned potential PET-OMat, screening and relaxations of candidate slabs, 3 runs (at most 96 atoms): from 32 s (1 face) to 2.5 min (14 faces) on 16 vCPUs, summing to 3.8 min.", "r²SCAN relaxation in a fixed cell, 3 runs (24 atoms, spin-polarised, cell with vacuum): from 3.9 min (45 k-points, 5 steps) to 4.8 min (36 k-points, 6 steps) on 16 vCPUs (AMD EPYC), summing to 13 min.", "r²SCAN single point, 7 runs (spin-polarised): from 77 s (12 atoms, 728 k-points) to 3.0 min (24 atoms, 65 k-points, cell with vacuum) on 16 vCPUs, summing to 16 min.", "r²SCAN relaxation in a fixed cell (24 atoms, 45 k-points, spin-polarised, cell with vacuum, 7 steps): 28 min on 16 vCPUs (AMD EPYC).", "Together these used 16 vCPU-hours.", "These runs were for 4 cuts of its faces together."]}}